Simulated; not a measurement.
{"formula": "Ca5YSe6", "space_group": "C2/m", "property": "Bader charges", "method": {"name": "r²SCAN+rVV10, with Bader's analysis of the density", "program": "our DFT code", "known_error": "In our tests on over 100 crystals, our DFT code's and VASP's mean charges of an element differed by 0.01 e in the median, and by about 0.3 e at most, in perchlorates, where our DFT code's match a calculation with all the electrons."}, "notes": ["A Bader charge is not an oxidation state: in a salt it's usually smaller, and in an alloy it also counts how the atoms share the space.", "Our own script averages the atoms' charges, and gives any maximum of the density on a bond between two like atoms of a non-metal or metalloid to those atoms.", "Electrons between the atoms, as in an electride, count as an atom's unless the density has a maximum there."], "structure": {"cell": {"a": 7.183, "b": 12.437, "c": 7.181, "beta": 109.49}, "sites": [["Ca", "2a", 0, 0, 0], ["Ca", "4g", 0, 0.3321, 0], ["Ca", "4h", 0, 0.1665, 0.5], ["Y", "2d", 0, 0.5, 0.5], ["Se", "4i", 0.2541, 0, 0.7476], ["Se", "8j", 0.2468, 0.3356, 0.7472]], "relaxed_in": "r²SCAN+rVV10", "starting_structure": "a calculated one from the Alexandria database"}, "values": {"mean_charges_e": {"Ca": 1.46, "Y": 1.87, "Se": -1.53}, "mean_basin_volumes_Å3": {"Ca": 13.7, "Y": 15.9, "Se": 36.3}}, "ground_state": {"method": "r²SCAN+rVV10", "program": "our DFT code", "energy_above_hull_meV_per_atom": 13, "magnetic_order": "none"}, "notes_on_the_results": {"notes": ["The remaining notes are on the crystal's structure and ground state.", "The ground state's Fermi level lies about 0.7 eV above a gap of about 2.2 eV, with 1 electron between them for every 12 atoms."]}, "run_times": {"this_property": ["Our DFT code, r²SCAN+rVV10 single point with Bader charges (12 atoms, 288 k-points): 24 s on 16 vCPUs (AMD EPYC)."]}}